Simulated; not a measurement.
{"formula": "Bi2ScO4Cl", "space_group": "P4/mmm", "property": "band gap", "method": {"name": "HSE06, without phonons or spin–orbit coupling, but for the values that name the coupling", "program": "dft", "known_error": "In our tests on 56 compounds of Tl, Pb or Bi, HSE06 without spin–orbit coupling missed the measured gap by 0.5 eV on average, and was usually too wide."}, "notes": ["The change that spin–orbit coupling makes to the gap is from HSE06 made self-consistent with it.", "In our tests on 16 gaps under 4 eV, HSE06 with the coupling was 0.2 eV narrower than measured on average, and it can be 1 eV narrower in an ionic crystal."], "structure": {"cell": {"a": 3.765, "c": 8.899}, "sites": [["Bi", "2g", 0, 0, 0.2722], ["Sc", "1c", 0.5, 0.5, 0], ["O", "4i", 0, 0.5, 0.1434], ["Cl", "1d", 0.5, 0.5, 0.5]], "relaxed_in": "r²SCAN", "starting_structure": "a calculated one, made by putting other elements into a structure from the Materials Project or the Crystallography Open Database and relaxing it with the learned potential PET-OMat"}, "values": {"band_gap_eV": 2.66, "gap_type": "indirect", "valence_top_at": "R", "conduction_bottom_at": "Γ", "least_direct_gap_eV": 2.9, "least_direct_gap_at": "Γ", "band_gap_with_spin_orbit_eV": 2.44, "least_direct_gap_with_spin_orbit_eV": 2.68}, "ground_state": {"method": "r²SCAN", "program": "dft", "energy_above_hull_meV_per_atom": 19, "band_gap_eV": 2.12, "band_gap_with_spin_orbit_eV": 1.9, "magnetic_order": "none"}, "run_times": {"this_property": ["HSE06 single point with band energies (8 atoms, 72 k-points, bands at 3 k-points): 11 s on 16 vCPUs (Intel Xeon).", "HSE06 single point (8 atoms, 36 k-points): 7 s on 16 vCPUs (Intel Xeon).", "HSE06+SOC single point (8 atoms, 36 k-points): 23 s on 16 vCPUs (Intel Xeon).", "Together these used 11 vCPU-minutes."]}}